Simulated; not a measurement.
{"formula": "Pt2CuSn4", "space_group": "R-3m", "property": "relaxed structure and formation energy", "method": {"name": "r²SCAN", "program": "our DFT code", "known_error": "On alloys and other crystals with few anions or none in our tests, it missed measured formation enthalpies by 0.05 eV per atom and volumes by 1.5% on average. Its competing phases and elements may have used one too. Put on one zero, their energies agreed within 0.13 meV per atom in nine of ten, but about one magnetic run in fifty ended in another state."}, "notes": ["A learned potential took the relaxation's first steps, and DFT finished it. No distortion of lower symmetry was looked for, except any that an order of spins or orbitals brings, so the crystal may be unstable against one.", "The values with spin–orbit coupling rest on a further run, with no atom moved. All the others leave it out. In our tests on six compounds, our DFT code and VASP differed by 0.01 eV per atom on average in the coupling's effect on the formation energy.", "The hull is built from a list of measured and predicted phases of these elements, in the same method. Most of those were relaxed by a learned potential and then loosely by DFT, which in a few left the potential's cell as it was.", "In our tests the cohesive energies of 22 transition metals missed by 0.4 eV per atom on average, and a compound carries its elements' errors in proportion.", "The states at the Fermi level are averaged over about 0.1 eV.", "A label such as Sn1 counts that element's sites, in the structure's order.", "The formation energy is relative to fcc Pt, fcc Cu and grey Sn.", "Our list of phases has no other structure of this formula, so none was compared.", "r²SCAN puts grey tin, the reference for Sn, about 0.1 eV per atom too far below white tin, the metal (against the real difference in Mehl et al., arXiv:2010.07168). So a metal's formation energy can be about 0.1 eV too high for each Sn atom, as our fit to measured intermetallics also finds, with a wide scatter. That changes its energy above the hull only where elemental Sn is a competing phase."], "structure": {"cell": {"a": 4.339, "c": 26.901}, "sites": [["Pt", "6c", 0, 0, 0.0958], ["Cu", "3a", 0, 0, 0], ["Sn", "6c", 0, 0, 0.2014], ["Sn", "6c", 0, 0, 0.3802]], "relaxed_in": "r²SCAN", "before_relaxation": {"source": "a calculated one from the Alexandria database", "space_group": "R-3m", "cell": {"a": 4.403, "c": 27.139}, "sites": [["Pt", "6c", 0, 0, 0.096], ["Cu", "3a", 0, 0, 0], ["Sn", "6c", 0, 0, 0.2017], ["Sn", "6c", 0, 0, 0.3804]]}}, "values": {"formation_energy_eV_per_atom": -0.364, "energy_above_hull_meV_per_atom": 12, "cohesive_energy_eV_per_atom": 4.41, "band_gap_eV": 0.0, "states_at_fermi_level_per_eV_per_atom": 0.34, "unenhanced_sommerfeld_coefficient_mJ_per_K2_per_mol_of_atoms": 0.8, "density_g_per_cm3": 10.55, "volume_Å3_per_atom": 20.89, "magnetic_order": "none", "formation_energy_with_spin_orbit_eV_per_atom": -0.348, "band_gap_with_spin_orbit_eV": 0.0, "states_at_fermi_level_with_spin_orbit_per_eV_per_atom": 0.34, "dimensions_of_bonding": 3, "is_polar": false, "nearest_neighbours_Å": {"Pt–Cu": 2.58, "Pt–Sn": 2.69, "Cu–Sn": 2.81}, "neighbours": {"Pt": "1 Cu at 2.58 Å and 7 Sn (3 at 2.69, 3 at 2.83 and 1 at 2.84 Å)", "Cu": "2 Pt at 2.58 Å and 6 Sn at 2.81 Å", "Sn1": "4 Pt (3 at 2.69 and 1 at 2.84 Å) and 6 Sn (3 at 3.13 and 3 at 3.39 Å)", "Sn2": "3 Cu at 2.81 Å, 3 Pt at 2.83 Å and 6 Sn (3 at 3.39 and 3 at 3.56 Å)"}, "lowest_mixture_of_other_formulas": [{"formula": "PtSn2", "space_group": "Fm-3m", "share_of_atoms": 0.857, "formation_energy_eV_per_atom": -0.438, "structure_is_from": "the Materials Project"}, {"formula": "Cu", "share_of_atoms": 0.143}], "energy_above_that_mixture_meV_per_atom": 12}, "notes_on_the_results": {"notes": ["The relaxed crystal is itself among the listed phases, one from Alexandria.", "No lower state came from starting with parallel spins."]}, "run_times": {"relaxation_and_ground_state": ["The learned potential PET-MAD, first guess at the structure, which DFT may not use (7 atoms): 15 s on 4 vCPUs (AMD EPYC).", "Our DFT code, r²SCAN single point, 5 runs (7 atoms): from 9 s (64 k-points, spin-polarised) to 21 s (722 k-points) on 4 vCPUs (AMD EPYC), summing to 70 s.", "Our DFT code, r²SCAN relaxation (7 atoms, 338 k-points, 5 steps): 16 s on 4 vCPUs (AMD EPYC).", "Our DFT code, r²SCAN single point with band energies (7 atoms, 392 k-points, bands at 156 k-points): 29 s on 4 vCPUs (AMD EPYC).", "Our DFT code, r²SCAN single point with density of states (7 atoms, 196 k-points, 1,568-point k-mesh for the density of states): 20 s on 4 vCPUs (AMD EPYC).", "Our DFT code, r²SCAN+SOC single point with density of states (7 atoms, 196 k-points, 1,568-point k-mesh for the density of states): 23 s on 16 vCPUs (AMD EPYC).", "Together these used 16 vCPU-minutes."]}}